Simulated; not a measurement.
{"formula": "Mn2CrTi3(PO4)6", "space_group": "R3", "property": "Bader charges", "method": {"name": "r²SCAN+U (U = 1.7 eV on Mn, 1 eV on Cr and 1.4 eV on Ti), with Bader's analysis of the density", "program": "our DFT code", "known_error": "In our tests on over 100 crystals, our DFT code's and VASP's mean charges of an element differed by 0.01 e in the median, and by about 0.3 e at most, in perchlorates, where our DFT code's match a calculation with all the electrons."}, "notes": ["Sites are numbered by element in the order of the structure's list, and are given only where an element's atoms differ by 0.05 e or more.", "A Bader charge is not an oxidation state: in a salt it's usually smaller, and in an alloy it also counts how the atoms share the space.", "Our own script averages the atoms' charges, and gives any maximum of the density on a bond between two like atoms of a non-metal or metalloid to those atoms.", "The remaining notes are on the crystal's structure and ground state.", "In our tests on oxides, the gap in r²SCAN with a U missed measured ones by 0.5 eV on average, and was about as often too wide as too narrow.", "r²SCAN+U can choose the wrong magnetic order, or give one to a crystal that really has none."], "caution": "The crystal's structure or ground state is in some doubt; see the notes after the results.", "structure": {"cell": {"a": 8.583, "c": 20.903}, "sites": [["Mn", "3a", 0, 0, -0.0009], ["Mn", "3a", 0, 0, 0.4969], ["Cr", "3a", 0, 0, 0.6393], ["Ti", "3a", 0, 0, 0.1456], ["Ti", "3a", 0, 0, 0.3566], ["Ti", "3a", 0, 0, 0.8525], ["P", "9b", 0.0051, 0.2923, 0.7469], ["P", "9b", 0.0009, 0.7047, 0.2502], ["O", "9b", -0.0055, 0.8086, 0.1908], ["O", "9b", 0.0116, 0.2002, 0.6865], ["O", "9b", 0.0116, 0.832, 0.9185], ["O", "9b", 0.0271, 0.1949, 0.4218], ["O", "9b", 0.1335, 0.6698, 0.9776], ["O", "9b", 0.1402, 0.4878, 0.4737], ["O", "9b", 0.1697, 0.4855, 0.7454], ["O", "9b", 0.1712, 0.6905, 0.242]], "relaxed_in": "r²SCAN+U (U = 1.7 eV on Mn, 1 eV on Cr and 1.4 eV on Ti)", "starting_structure": "a calculated one from the Materials Project"}, "values": {"mean_charges_e": {"Mn": 1.63, "Cr": 2.02, "Ti": 2.38, "P": 3.91, "O": -1.49}, "charges_of_unlike_sites_e": {"Ti1": 2.48, "Ti2": 2.19, "Ti3": 2.49, "O1": -1.44, "O2": -1.5, "O3": -1.51, "O4": -1.53, "O5": -1.52, "O6": -1.44, "O7": -1.51, "O8": -1.51}, "mean_basin_volumes_Å3": {"Mn": 11.6, "Cr": 7.7, "Ti": 7.2, "P": 2.8, "O": 15.4}}, "ground_state": {"method": "r²SCAN+U", "program": "our DFT code", "energy_above_hull_meV_per_atom": 0, "magnetic_order": "ferrimagnetic", "kind_of_order_is_decided_in_this_method": false}, "notes_on_the_results": {"notes": ["The remaining notes are on the crystal's structure and ground state.", "The magnetic order is undecided, since the lowest states are too close to rank with confidence."]}, "run_times": {"this_property": ["Our DFT code, r²SCAN+U single point with Bader charges (36 atoms, 98 k-points, spin-polarised): 2.2 min on 16 vCPUs (AMD EPYC)."]}}